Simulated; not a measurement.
{"formula": "Ca2CuO2F2", "space_group": "I4/mmm", "property": "electronic permittivity and Born charges", "method": {"name": "HSE06 perturbation theory, with the ions held, on the structure from r²SCAN, in its magnetic order and averaged over that order's domains", "program": "dft", "known_error": "In our tests of HSE06 on 15 magnetic insulators, beside four in which it gave no value or didn't finish, the electronic permittivity was typically 6% from the measured one, and no crystal's mean error was much over 10%, except in two compounds of Eu, whose values were 20 and 51% too high."}, "notes": ["The indices and the reflectance, at normal incidence, hold well below the gap and above the vibrations, and the polarisability is by Clausius and Mossotti's relation. A single permittivity is a mean over directions, and the single index and the reflectance follow from the mean electronic permittivity. The principal indices are listed lowest first, and the birefringence is their spread.", "Tensors have x along a and y in the plane of a and b, and a Born tensor is that of the atom at its site's listed position, with a row for each direction of the field.", "The structure's stability wasn't tested in HSE06.", "The remaining notes are on the crystal's structure and ground state.", "r²SCAN can choose the wrong magnetic order, or give one to a crystal that really has none."], "caution": "Some of these results are doubtful; see the notes after them.", "structure": {"cell": {"a": 3.839, "c": 11.778}, "sites": [["Ca", "4e", 0, 0, 0.365], ["Cu", "2a", 0, 0, 0], ["O", "4c", 0, 0.5, 0], ["F", "4d", 0, 0.5, 0.25]], "relaxed_in": "r²SCAN", "starting_structure": "a calculated one, made by putting other elements into a structure from the Materials Project or the Crystallography Open Database and relaxing it with the learned potential PET-OMat"}, "values": {"electronic_permittivity": 3.47, "refractive_index": 1.86, "principal_refractive_indices": [1.637, 1.965, 1.965], "birefringence": 0.327, "reflectance_below_the_gap": 0.091, "electronic_polarisability_Å3_per_formula_unit": 9.35, "electronic_permittivity_tensor": [[3.86, 0, 0], [0, 3.86, 0], [0, 0, 2.68]], "born_charges_e": [{"site": "Ca", "mean": 2.38, "tensor": [[2.31, 0, 0], [0, 2.31, 0], [0, 0, 2.52]]}, {"site": "Cu", "mean": 1.83, "tensor": [[2.55, 0, 0], [0, 2.55, 0], [0, 0, 0.4]]}, {"site": "O", "mean": -2.03, "tensor": [[-1.83, 0, 0], [0, -3.01, 0], [0, 0, -1.24]]}, {"site": "F", "mean": -1.27, "tensor": [[-1.17, 0, 0], [0, -1.17, 0], [0, 0, -1.48]]}]}, "ground_state": {"method": "r²SCAN", "program": "dft", "energy_above_hull_meV_per_atom": 13, "magnetic_order": "antiferromagnetic"}, "notes_on_the_results": {"notes": ["Where the gap without exact exchange is narrow or closed, as it is here, HSE06's electronic permittivity can be far off.", "The remaining notes are on the crystal's structure and ground state.", "Without a U, the gap in r²SCAN of a compound with moments on an open d shell can be several times too narrow."]}, "run_times": {"this_property": ["HSE06 single point (14 atoms, 48 k-points, spin-polarised): 31 s on 16 vCPUs (Intel Xeon).", "HSE06 DFPT permittivity and Born charges with their ground state (14 atoms, 48 k-points, further k-points of its own for the field's response, spin-polarised): 3.9 min on 32 vCPUs (Intel Xeon).", "Together these used 2.2 vCPU-hours."]}}